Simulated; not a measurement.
{"molecule": "Si(CH2tBu)(OMe)3", "what": "The cross section and rate for the ionisation of trimethoxy(neopentyl)silane by electrons, with its polarisability, in the gas", "formula": "C8H20O3Si", "ligands": {"CH2tBu": "neopentyl", "OMe": "methoxo"}, "about": "Each species is calculated as one molecule in vacuum, in its lowest form found. Molecules are chosen to fill series, and some have never been made.", "series": ["The ions of Si(OMe)3X, in the gas", "The ions of Si(CH2tBu)X3, in the gas"], "method": {"structure": "The lowest form found of the neutral, a singlet, from starts that the learned potential OrbMol-v2 proposed. It was relaxed in ωB97X-D3(BJ), in PySCF.", "cross_section": "The binary-encounter-Bethe (BEB) model of Kim and Rudd (Phys. Rev. A 50, 3954), a formula with no fitted constant, on the binding and kinetic energies of Hartree–Fock orbitals from PySCF 2.15.1. Those are in def2-TZVP. The level with the largest share (95%) of the orbital that ωB97X-D3(BJ)'s ion lacks is moved to ωB97M-V's vertical ionisation energy, as is any that lies above that, and the others keep Hartree–Fock's energies, which are often too deep. The rates depend strongly on those levels, so they're rougher than the peak. It's the total over all the ions that a collision gives, but leaves out excitation followed by autoionisation. Orbitals of like energies are listed together. Atoms beyond Ne have that basis uncontracted, and SBKJC core potentials, after Huo and Kim (Chem. Phys. Lett. 319, 576). Ionisation from those cores is left out.", "on_G₀W₀'s_levels": "The same sum, on ωB97X-D3(BJ)'s orbitals in that basis, with their binding energies from PySCF's G₀W₀ (density-fitted, by analytic continuation), and with no level moved. Each estimates a band of the photoelectron spectrum, without spin–orbit coupling, though beyond about 20 eV a real band often breaks up into satellites. Levels that DFT puts deeper than 40 eV only keep DFT's energies, and are marked so. A level's make-up is Löwdin's, in the free atoms' orbitals.", "dipole_and_polarisability": "ωB97M-V without its VV10 term, in PySCF, with all electrons in x2c-TZVPPall and diffuse functions. The polarisability is the electronic part alone, from the dipole in small static fields."}, "checks_against_measurements": ["On 13 measured peak cross sections of main-group molecules (etchants, CO2 and halides of Si, Ga, Ge and Sn), BEB on Hartree–Fock's levels is off by a mean of 1.54 Å² (20.6%), and it misses the limits that were set beforehand (20% in values, 50% in their differences, and 85% of those with the right sign). Its mean signed error is -9.8%, and its largest is 3.71 Å². Its differences between related molecules are 38% off, and 10 of the 11 that are clearly not zero have the right sign. On those 13, BEB on G₀W₀'s levels is off by 22.7%, and misses the limits too. On 7 more (alcohols, oxides of nitrogen and C2H2), which are too few to judge, the two are off by 12.5% and 20.6%, or 16.1% and 19.5% with a rough value for SiMe4.", "The rates, and the cross sections away from the peak, aren't checked.", "On 240 measured photoelectron bands up to 20 eV, of 50 small closed-shell molecules with no metal (matched in order), G₀W₀ is off by a mean of 0.24 eV (1.6%) and at most 1.0 eV, which passes the limit of 3% that was set beforehand. On 58 measured first bands of closed shells, many with heavy atoms, G₀W₀ is off by a mean of 0.15 eV (1.3%) and at most 0.5 eV, which passes the limit of 3% that was set beforehand. Radicals' aren't checked.", "On 16 measured polarisabilities (of hydrides, halides, three metallocenes and OsO4), ωB97M-V is off by a mean of 0.31 Å³ (3.6%), which passes the limit of 6% that was set beforehand, as do its trends. It had no case like this one, so this counts as unchecked."], "vertical_ionisation_energy_eV": {"ωB97M-V": 9.81, "PBE0-D3(BJ)": 9.35, "r²SCAN-D4": 8.95, "B2GP-PLYP-D3(BJ)": 9.7}, "Hartree–Fock_orbitals_[binding_eV,kinetic_eV,electrons]": [[11.2, 42.5, 2, "moved to the ionisation energy"], [12.0, 48.8, 2], [12.3, 42.7, 6], [12.7, 44.4, 4], [12.9, 46.5, 2], [13.2, 40.3, 2], [13.7, 34.0, 2], [13.8, 30.9, 4], [14.7, 27.1, 4], [16.1, 34.8, 6], [16.5, 32.9, 6], [16.8, 39.6, 2], [17.3, 35.0, 4], [18.0, 40.9, 4], [19.3, 39.8, 2], [20.0, 36.2, 2], [25.0, 35.3, 2], [25.0, 38.7, 8], [25.6, 36.3, 2], [29.9, 34.3, 2], [36.3, 70.7, 4], [37.2, 65.3, 2], [305.7, 436.0, 16], [559.0, 794.3, 6]], "BEB_cross_section_Å²": {"10 eV": 0.0205, "12 eV": 0.258, "15 eV": 2.13, "20 eV": 7.64, "30 eV": 16.9, "50 eV": 25.4, "70 eV": 27.7, "100 eV": 27.5, "200 eV": 22.4, "500 eV": 13.3, "1000 eV": 8.14}, "its_peak": {"eV": 81, "Å²": 27.9}, "BEB_rate_coefficient_for_Maxwellian_electrons_m³_per_s": {"kT = 2 eV": {"value": 3.2e-16, "with_the_methods'_highest_and_lowest_ionisation_energies": [3.2e-16, 4.1e-16]}, "kT = 3 eV": {"value": 3.3e-15, "with_the_methods'_highest_and_lowest_ionisation_energies": [3.3e-15, 3.7e-15]}, "kT = 5 eV": {"value": 2.7e-14, "with_the_methods'_highest_and_lowest_ionisation_energies": [2.7e-14, 2.8e-14]}, "kT = 10 eV": {"value": 1.6e-13, "with_the_methods'_highest_and_lowest_ionisation_energies": [1.6e-13, 1.7e-13]}}, "on_G₀W₀'s_levels": {"G₀W₀_levels_[binding_eV,kinetic_eV,electrons,make-up]": [[10.2, 47.9, 2, "44% C 2p, 38% O 2p"], [10.8, 56.5, 4, "72% O 2p"], [11.4, 50.0, 4, "50% O 2p, 27% C 2p"], [11.5, 36.3, 2, "70% C 2p, 22% H 1s"], [11.7, 40.5, 4, "52% C 2p, 22% H 1s"], [12.1, 44.5, 2, "41% O 2p, 26% C 2p"], [12.7, 36.3, 2, "45% C 2p, 28% H 1s"], [12.9, 29.4, 4, "56% C 2p, 41% H 1s"], [13.8, 27.9, 4, "60% C 2p, 33% H 1s"], [15.0, 36.2, 4, "50% C 2p, 24% H 1s"], [15.1, 32.7, 4, "54% C 2p, 24% H 1s"], [15.4, 33.9, 6, "52% C 2p, 22% H 1s"], [15.8, 32.1, 4, "48% C 2p, 24% O 2p"], [16.5, 40.5, 4, "43% O 2p, 33% C 2p"], [17.5, 39.4, 2, "32% C 2p, 27% O 2p"], [18.1, 37.3, 2, "36% C 2p, 21% H 1s"], [22.1, 36.3, 4, "46% C 2s, 32% H 1s"], [22.2, 41.4, 6, "41% C 2s, 31% H 1s"], [22.7, 37.0, 2, "40% C 2s, 24% H 1s"], [25.6, 34.9, 2, "66% C 2s"], [30.8, 70.9, 4, "66% O 2s"], [31.6, 64.6, 2, "63% O 2s"], [279.8, 435.5, 16, "99% C 1s", "DFT's"], [522.6, 793.8, 6, "100% O 1s", "DFT's"]], "BEB_cross_section_Å²": {"12 eV": 0.539, "15 eV": 3.33, "20 eV": 10.2, "30 eV": 20.7, "50 eV": 29.6, "70 eV": 31.8, "100 eV": 31.2, "200 eV": 25.1, "500 eV": 14.8, "1000 eV": 9.01}, "its_peak": {"eV": 77, "Å²": 31.9}, "BEB_rate_coefficient_for_Maxwellian_electrons_m³_per_s": {"kT = 2 eV": 4.9e-16, "kT = 3 eV": 4.8e-15, "kT = 5 eV": 3.6e-14, "kT = 10 eV": 2e-13}, "agreement": "Its first level, at 10.20 eV, is 4% above ωB97M-V's vertical ionisation energy. Its peak is 14% above that on Hartree–Fock's levels, and its rate at kT = 3 eV is 43% above theirs."}, "in_ωB97M-V": {"dipole_moment_D": 1.07, "mean_polarisability_Å³": 19.8}, "atoms_in_ωB97X-D3(BJ)_Å": "Si 0.000 0.000 0.000; C 3.051 0.941 1.343; C 1.975 1.974 0.975; C 2.096 3.178 1.922; C 2.198 2.445 -0.470; C 0.565 1.358 1.137; H 4.056 1.390 1.283; H 2.909 0.573 2.374; H 3.024 0.078 0.661; H 1.930 2.876 2.969; H 3.098 3.635 1.855; H 1.353 3.953 1.672; H 1.409 3.145 -0.786; H 3.170 2.957 -0.563; H 2.190 1.599 -1.174; H 0.452 0.982 2.171; H -0.190 2.159 1.033; C -2.511 0.045 0.934; O -1.352 -0.706 0.626; H -3.329 -0.652 1.172; H -2.825 0.675 0.082; H -2.347 0.699 1.808; C -0.738 -0.125 -2.561; O -0.318 0.665 -1.460; H -1.652 -0.695 -2.321; H -0.954 0.546 -3.407; H 0.048 -0.836 -2.861; C 1.272 -2.264 0.714; O 1.052 -1.232 -0.233; H 1.788 -1.879 1.611; H 1.911 -3.029 0.249; H 0.323 -2.729 1.024", "run_times": ["ωB97X-D3(BJ) relaxations of a neutral species, with its vibrations, and its single points in four functionals and with spin–orbit coupling, and its ions at that structure, its Hartree–Fock orbitals and its dipole in small fields, in PySCF (32 atoms): 1,924 s on 16 vCPUs (AMD EPYC).", "ωB97X-D3(BJ) single points of a neutral and its cation, with the neutral's Hartree–Fock orbitals and G0W0 levels, in PySCF (32 atoms): 551 s on 16 vCPUs (AMD EPYC)."]}